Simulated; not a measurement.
{"formula": "Cu2GaSe3", "space_group": "Cc", "property": "electric field gradients and quadrupole couplings", "method": {"name": "r²SCAN", "program": "dft", "known_error": "In our tests on 74 crystals, 83 quadrupole couplings of various elements lay typically 10% from the measured ones, and within 25% four times in five, though small ones can be far off."}, "notes": ["The gradients are for atoms at rest. Vzz is the tensor's principal value of largest size. A coupling is the size of eQVzz/h, for the isotope's tabulated quadrupole moment Q (Stone, IAEA, INDC(NDS)-0833, 2021). A site's number counts its element's sites in the structure's order."], "caution": "Some of these results are doubtful; see the notes after them.", "values": {"sites": {"Cu1": {"Vzz_1e21_V_per_m2": -0.89, "asymmetry": 0.43, "Vzz_axis": "towards a neighbouring Se", "isotope": "63Cu", "quadrupole_coupling_size_MHz": 4.76, "highest_NQR_line_MHz": 2.45}, "Cu2": {"Vzz_1e21_V_per_m2": 0.93, "asymmetry": 0.55, "Vzz_axis": "at 15° to its shortest bond (to Se)", "isotope": "63Cu", "quadrupole_coupling_size_MHz": 4.96, "highest_NQR_line_MHz": 2.6}, "Ga": {"Vzz_1e21_V_per_m2": -2.41, "asymmetry": 0.85, "isotope": "69Ga", "quadrupole_coupling_size_MHz": 9.95, "highest_NQR_line_MHz": 5.54}, "Se1": {"Vzz_1e21_V_per_m2": -14.1, "asymmetry": 0.72}, "Se2": {"Vzz_1e21_V_per_m2": 12.7, "asymmetry": 0.18}, "Se3": {"Vzz_1e21_V_per_m2": 12.9, "asymmetry": 0.25}}}, "structure": {"cell": {"a": 6.812, "b": 11.785, "c": 6.746, "beta": 109.51}, "sites": [["Cu", "4a", 0, 0.0832, 0], ["Cu", "4a", 0.0103, 0.2496, 0.5022], ["Ga", "4a", 0.015, 0.4138, 0.0114], ["Se", "4a", 0.3779, 0.0847, 0.1259], ["Se", "4a", 0.3806, 0.2529, 0.6288], ["Se", "4a", 0.3891, 0.4159, 0.1278]], "relaxed_in": "r²SCAN", "starting_structure": "a calculated one from the Open Quantum Materials Database"}, "ground_state": {"method": "r²SCAN", "program": "dft", "energy_above_hull_meV_per_atom": 0, "magnetic_order": "none"}, "notes_on_the_results": {"notes": ["At Cu1, a coarser mesh of k-points changes the gradient by 6%.", "At Cu2, a coarser mesh of k-points changes the gradient by 9%.", "By Löwdin's projections, Cu1's d orbitals hold 9.71 electrons, and dxy + dx²−y² − (dxz + dyz)/2 − dz² is −0.05, with z along the axis of Vzz; Cu2's d orbitals hold 9.71 electrons, and dxy + dx²−y² − (dxz + dyz)/2 − dz² is +0.03, with z along the axis of Vzz. These counts move charge from anions to cations, so they compare only between sites with like neighbours, and to about 0.03 electron. A positive imbalance makes Vzz more positive, but uneven p orbitals, which aren't counted, often outweigh it.", "At Ga, Se1, Se2 and Se3, a coarser mesh of k-points may change the gradient by up to a quarter, or by 0.04 × 10²¹ V/m² where it is small.", "Where the asymmetry is near 1, Vzz's sign and axis say little."]}, "run_times": {"this_property": ["r²SCAN single point with electric field gradients, 2 runs (12 atoms): 23 s (360 k-points) and 44 s (720 k-points) on 16 vCPUs (AMD EPYC).", "r²SCAN single point (12 atoms, 360 k-points): 33 s on 16 vCPUs (AMD EPYC).", "Together these used 27 vCPU-minutes."]}}